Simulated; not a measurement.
{"formula": "Li4SeO5", "space_group": "C2/c", "property": "large polarons", "method": {"name": "r²SCAN, by Fröhlich's model and Feynman's solution of it, from the band masses, the Born charges and the vibrations at Γ", "program": "dft", "known_error": "In our tests on six simple semiconductors and halides, the electrons' coupling lay within 20% of the value that follows from measurements in five (listed by Devreese, arXiv:cond-mat/0004497) and was half of it in CuCl (whose measured phonon we took from memory), and holes, edges of d or f bands and compounds of Pb, Bi or Po weren't tested."}, "notes": ["Spin–orbit coupling is left out. Where an edge is made of the levels of Se, other than s levels, it can change that carrier's mass severalfold, and the other values change with the mass.", "Masses are in electron masses, at the polar phonons' energy from each band edge, and α is the Fröhlich coupling. The model leaves out short-range forces, which can trap a carrier whatever its α.", "Here k is in the reciprocal vectors of the cell that is given.", "The remaining notes are on the crystal's structure and ground state.", "The gap in r²SCAN is typically 20 to 30% too narrow, by our tests."], "caution": "Some of these results are doubtful; see the notes after them.", "structure": {"cell": {"a": 8.692, "b": 5.725, "c": 7.797, "beta": 98.22}, "sites": [["Li", "8f", 0.1063, 0.1717, 0.4432], ["Li", "8f", 0.1984, 0.3354, 0.1464], ["Se", "4e", 0, 0.6714, 0.25], ["O", "4e", 0, 0.3711, 0.25], ["O", "8f", 0.0889, 0.1785, 0.9265], ["O", "8f", 0.178, 0.3288, 0.6596]], "relaxed_in": "r²SCAN", "starting_structure": "a calculated one from the Materials Project"}, "values": {"electron_frohlich_coupling": 2.53, "electron_polaron_binding_meV": 213, "electron_polaron_mass_m_e": 1.3, "hole_frohlich_coupling": 4.7, "hole_polaron_binding_meV": 411, "hole_polaron_mass_m_e": null, "mean_longitudinal_polar_phonon_meV": 81}, "ground_state": {"method": "r²SCAN", "program": "dft", "energy_above_hull_meV_per_atom": 0, "magnetic_order": "none"}, "notes_on_the_results": {"notes": ["ε∞ is 2.85 and ε₀ is 8.15, and 1/ε∞ − 1/ε₀, as a mean over directions, is 0.221. The longitudinal polar modes that screen most lie between 55 and 102 meV.", "Electrons, at Γ: the conductivity mass is 0.77, and α uses ⟨√m⟩² = 0.77. Summed over the polar modes, α is 2.53, and with a mean phonon of 81 meV the length √(ħ/2mω) is 7.8 Å. The polaron is bound by 213 meV, and its mass is 1.3.", "Holes, at a point near k = (0.39, 0, 0.11): the conductivity mass is 2.4, and α uses ⟨√m⟩² = 2.8. Summed over the polar modes, α is 4.70, and with a mean phonon of 82 meV the length √(ħ/2mω) is 4.1 Å. The polaron is bound by 411 meV, and its mass is 17. With the band's anisotropy, the coupling is taken to add to the polaron's mass as α = 6.08 would in a round band. By direction and band, the masses run from about 1.1 to 5.6 or more, so one mass stands for them only roughly. The polaron's mass counts as no value, since at so strong a coupling it rises steeply with any error in α, and the carrier may trap itself.", "The remaining notes are on the crystal's structure and ground state.", "Learned potentials relaxed some other structures of this formula and put them higher, and DFT didn't calculate them, so one may still be lower."]}, "run_times": {"this_property": ["r²SCAN DFPT Γ-point phonons, permittivity and Born charges with their ground state (20 atoms, 48 k-points, further k-points of its own for the field's response): 25 s on 16 vCPUs (AMD EPYC).", "r²SCAN single point with band energies, 2 runs (20 atoms, 48 k-points): 8 s (bands at 105 k-points) and 11 s (bands at 197 k-points) on 16 vCPUs (AMD EPYC).", "r²SCAN single point with band energies (20 atoms, 48 k-points, bands at 1 k-point): 8 s on 4 vCPUs (AMD EPYC).", "Together these used 12 vCPU-minutes."]}}